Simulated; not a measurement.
{"formula": "MnO", "space_group": "Fm-3m", "property": "an error bar on a formation energy", "method": {"name": "BEEF-vdW's ensemble, starting from the crystal as relaxed in r²SCAN+U (U = 1.7 eV on Mn)", "program": "VASP 6.6.1", "settings": {"compare": "elements"}, "run_in": "BEEF-vdW", "as_run": ["Energies in BEEF-vdW, by VASP. Each spread is one standard deviation over its ensemble of functionals, with the structures and densities held.", "The crystal was relaxed again in BEEF-vdW, from its ground state's magnetic order, and its volume grew by 2.8%."], "by_quantity": ["formation energy: BEEF-vdW, with its ensemble's spread"], "in_general": "The crystal, its elements and competing phases are relaxed in BEEF-vdW, a trained functional with an ensemble of variants (Wellendorff et al., 2012). Of our 124 nonmagnetic compounds, 65% had a measured enthalpy within one spread. BEEF-vdW's formation enthalpies were 0.18 eV per atom too shallow for insulators, 0.12 for carbides, nitrides and borides, and about right for intermetallics. The spread misses errors that all variants share, as in NiO. VASP gives the energies, their parts, forces and stresses, and ASE makes the ensemble's members from the parts. Our own scripts step the structures to their minima, take differences between phases, and work out the members' spread and shares."}, "notes": ["Energies in BEEF-vdW, by VASP. Each spread is one standard deviation over its ensemble of functionals, with the structures and densities held.", "It wasn't set against any competing phase.", "BEEF-vdW is run without the Hubbard U that the ground state had on Mn, so a partly filled shell's gap may shrink or close.", "All the ensemble's functionals are GGAs, so its spread leaves out what a U or exact exchange would do to d or f electrons with moments. Our 124 test compounds had no moments."], "structure": {"cell": {"a": 4.442}, "sites": [["Mn", "4a", 0, 0, 0], ["O", "4b", 0.5, 0.5, 0.5]], "relaxed_in": "r²SCAN+U (U = 1.7 eV on Mn)", "starting_structure": "a measured one from the Crystallography Open Database"}, "values": {"formation_energy_in_BEEF-vdW_in_eV_per_atom": -1.476, "spread_of_the_formation_energy_over_BEEF-vdW's_ensemble_in_eV_per_atom": 0.348}, "notes_on_the_results": {"notes": ["The crystal was relaxed again in BEEF-vdW, from its ground state's magnetic order, and its volume grew by 2.8%.", "Formation energy: −1.476 eV per atom, with a spread of 0.348, from α-Mn (space group I-43m, taken as ferrimagnetic, unlike the real metal) and O₂ molecules."], "on_the_method": {"uncertainty_of_the_calculation": {"formation energy": "0.35 eV per atom"}}}, "run_times": {"this_calculation": ["VASP, BEEF-vdW single point, 2 runs (4 atoms, spin-polarised): 25 s (108 k-points, light settings) and 38 s (500 k-points) on 16 vCPUs (Intel Xeon).", "The learned potential PET-OMat, finite-difference Hessian to precondition DFT's relaxation (4 atoms): 18 s on 4 vCPUs (AMD EPYC).", "VASP, BEEF-vdW relaxation (4 atoms, 108 k-points, spin-polarised, 3 steps): 2.0 min on 16 vCPUs (Intel Xeon).", "VASP, BEEF-vdW single point with its error ensemble, 2 runs (spin-polarised): 43 s (4 atoms, 500 k-points) and 4.4 min (2 atoms, 1 k-point) on 16 vCPUs (AMD EPYC).", "VASP, BEEF-vdW single point with its error ensemble (29 atoms, 6×6×6 k-mesh, spin-polarised): 30 min on 32 vCPUs (AMD EPYC).", "Together these used 18 vCPU-hours."]}}